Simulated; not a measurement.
{"formula": "CuGaSeS", "space_group": "Cc", "property": "surface energy and band edges", "of": {"face": "(1 1 0)", "terminations": ["Cu, with Se at 0.61 Å and Cu at 1.37 Å beneath it as cut", "Se, with Ga at 0.70 Å beneath it as cut"]}, "method": {"name": "r²SCAN on a slab, with HSE06 for the band edges that are marked so", "program": "dft", "known_error": "In our tests on ten faces, ionisation energies were on average 0.4 eV off in HSE06 and 0.8 in r²SCAN, and up to 1.1 and 1.7 too low (MgO), and seven faces' affinities 0.3 and 0.4 eV off on average, and up to 0.9 and 1.2; the surface energy is untested."}, "notes": ["The cut breaks 6.1 Cu–Se (2.43 Å), 3.0 Cu–S (2.27 Å) and 3.0 Ga–Se (2.42 Å) bonds per nm², for the two new faces together.", "The slab's two sides differ, so its energy and stress are their means, and any pair of numbers is in the order of the terminations.", "The slab is bare and stoichiometric. A learned potential (PET-OMat) chose its cut and starting positions, from which r²SCAN relaxed it, with its middle held. A reconstruction may have been missed.", "The remaining notes are on the crystal's structure and ground state.", "r²SCAN puts Cu's and Ag's filled d levels too high, so such a compound's gap is typically 0.6 to 1.1 eV too narrow, and can close."], "caution": "Some of these results are doubtful; see the notes after them.", "values": {"mean_surface_energy_J_per_m2": 0.5, "ionisation_energy_eV": [5.11, 5.16], "electron_affinity_eV": [4.2, 4.25], "ionisation_energy_hse06_eV": [5.72, 5.71], "electron_affinity_hse06_eV": [3.98, 3.97], "mean_tensile_surface_stress_averaged_over_directions_N_per_m": 0.2, "outer_atoms_move_out_from_slab_middle_A": [{"Cu": -0.92}, {"Se": 0.01}]}, "structure": {"cell": {"a": 7.725, "b": 7.727, "c": 6.614, "beta": 125.33}, "sites": [["Cu", "4a", 0, 0.1403, 0], ["Ga", "4a", 0.0201, 0.3806, 0.5007], ["Se", "4a", 0.1366, 0.1216, 0.7502], ["S", "4a", 0.139, 0.3764, 0.2509]], "relaxed_in": "r²SCAN", "starting_structure": "a calculated one from the Open Quantum Materials Database", "slab": {"atoms": 40, "thickness_A": 24.4, "surface_cell": {"a": 5.46, "b": 6.61, "gamma": 114.1}}}, "ground_state": {"method": "r²SCAN", "program": "dft", "energy_above_hull_meV_per_atom": 5, "magnetic_order": "none"}, "notes_on_the_results": {"notes": ["Relaxing moves Cu atoms by up to 1.1 Å, so the values are of a face that has rearranged, and may no longer end as it was cut."]}, "run_times": {"this_property": ["The learned potential PET-OMat, first guess at the structure, which DFT may not use (8 atoms): 7 s on 4 vCPUs (Intel Xeon).", "The learned potential PET-OMat, screening and relaxations of candidate slabs, 3 runs (at most 128 atoms): from 55 s (1 face) to 4.8 min (14 faces) on 16 vCPUs (AMD EPYC), summing to 6.8 min.", "r²SCAN relaxation in a fixed cell, 10 runs (cell with vacuum): from 19 s (24 atoms, 20 k-points, 4 steps) to 88 s (40 atoms, 20 k-points, 5 steps) on 16 vCPUs, summing to 7.1 min.", "r²SCAN single point, 13 runs (cell with vacuum): from 18 s (24 atoms, 25 k-points) to 92 s (40 atoms, 30 k-points) on 16 vCPUs, summing to 7.9 min.", "r²SCAN single point, 8 runs: from 29 s (24 atoms, 9 k-points, cell with vacuum) to 73 s (8 atoms, 210 k-points) on 4 vCPUs (Intel Xeon), summing to 6.7 min.", "r²SCAN single point with band energies, 5 runs (40 atoms, cell with vacuum): from 55 s (25 k-points, bands at 20 k-points) to 1.9 min (30 k-points, bands at 29 k-points) on 16 vCPUs, summing to 6.6 min.", "r²SCAN single point with band energies, 2 runs (8 atoms, bands at 1 k-point): 18 s (100 k-points) and 20 s (128 k-points) on 4 vCPUs (Intel Xeon).", "HSE06 single point (8 atoms, 100 k-points): 23 s on 16 vCPUs (AMD EPYC).", "HSE06 single point, 5 runs (24 atoms, 9 k-points, cell with vacuum): 36 to 49 s each on 16 vCPUs (AMD EPYC), summing to 3.5 min.", "Together these used 9.1 vCPU-hours.", "These runs were for 5 cuts of its faces together."]}}